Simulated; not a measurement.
{"material": "Pnma NiGe(001) on Pm-3n V₃Sn(100)", "family": "joints between two conductors", "design": {"substrate": "V3Sn", "film": "NiGe", "fit": 1}, "method": "One abrupt interface between two stoichiometric slabs in vacuum, at 0 K, with the film strained to the substrate. Indices are on the axes of each space group's standard setting. Each crystal was relaxed beforehand in r²SCAN+rVV10 in VASP. The learned potential PET-MAD ranked its faces and endings, and with D3 chose the arrangement, and but for magnetic metals and some other magnets set the film's thinning and inner displacements and each slab's far face, which DFT holds as they are. r²SCAN+rVV10 in our DFT code (PAW, 480 eV, dipole correction) relaxed up to 6 Å on each side of the interface, and the same atoms of each slab alone, for up to three pairs of endings. The values are those of the pair with the highest work of separation less the cost of its two cuts, which is the potential's less what the bare slabs gain in DFT.", "check_against_measurements": {"summary": "The works were compared with published values for 30 pairs. The 6 pairs of solid elements, whose values rest on estimated surface energies, were 0.27 J/m² off (root mean square), but the 24 of a metal on a carbide, nitride or boride, mostly measured as liquid drops and then raised by 28% (the median by which the solid metals' calculated surface energies exceed their liquids' measured surface tensions), were 1.3 J/m² too high on average, and their differences hardly beat predicting none (1.15 against 1.26 J/m²). The work functions of 41 faces, nearly all of elements, were 0.31 eV off, and 0.11 eV too low on average. Works between other compounds, and the distance, are unchecked. About a fifth of the library was added after this comparison: most of its magnets, ordered alloys and semimetals, every crystal of over 24 atoms, and those with Pr, Nd or a noble gas.", "properties": {"work of separation": {"bar": "missed, with an error in a change of 1.18 J/m², against a bar of 0.45 and 1.44 for predicting no change", "least_change_taken_as_resolved": "1.45 J/m²"}, "contact potential": {"bar": "missed, with an error in a change of 0.41 eV, against a bar of 0.30 and 0.82 for predicting no change", "least_change_taken_as_resolved": "0.45 eV"}}}, "warnings": ["Nothing tests how far the two crystals would react in time, or whether this interface could be grown. Other faces, endings or oxygen contents can give very different values."], "caution": "Some of these results are doubtful; see the notes after them.", "substrate": {"formula": "V3Sn", "space_group": "Pm-3n", "lattice_lengths_A": [4.928, 4.928, 4.928], "face": "(100)", "cells_in_the_ending": 1, "outer_planes_before_relaxing": "V, V₂Sn at 1.2 Å, V at 2.5 Å", "on_the_relaxed_bare_face": "each element's outermost atom lies at a depth of 0.0 Å for V and 0.8 Å for Sn", "bare_work_function_eV": 3.73}, "film": {"formula": "NiGe", "space_group": "Pnma", "lattice_lengths_A": [5.315, 3.426, 5.777], "face": "(001)", "cells_in_the_ending": 1, "outer_planes_before_relaxing": "Ge, Ni at 0.6 Å, Ni at 1.3 Å, Ge at 1.9 Å", "on_the_relaxed_bare_face": "each element's outermost atom lies at a depth of 0.0 Å for Ge and 0.7 Å for Ni", "note": "The lattice lengths are the unstrained crystal's, and the bare levels the strained film's.", "bare_work_function_eV": 4.56}, "fit": "4 cells of NiGe(001) on 3 of V₃Sn(100), with [010] along [011], in 72.8 Å² and 124 atoms; the film is strained by +1.7% and −1.7% in the plane and +0.2% along its normal", "values": {"work_of_separation_J_per_m2": 3.18, "shortest_distance_across_A": 2.44, "contact_potential_eV": 0.83}, "standard_errors": {}, "definitions": {"work_of_separation_J_per_m2": "The energy to part the interface into two relaxed slabs, with the film still strained.", "shortest_distance_across_A": "The shortest distance between an atom of the substrate and one of the film.", "contact_potential_eV": "The film's work function less the substrate's, on the bare faces that join."}, "search": ["the learned potential PET-MAD, with D3's dispersion, relaxed 32 placings of 2 pairs of endings, and has a work of separation of 3.40 J/m² for this one", "V₃Sn ends, before relaxing and in one cell of its face, in V, V₂Sn at 1.2 Å, V at 2.5 Å", "NiGe ends, before relaxing and in one cell of its face, in Ge, Ni at 0.6 Å, Ni at 1.3 Å, Ge at 1.9 Å"], "other_endings": ["in the same DFT with V₃Sn ending in V₂Sn, V at 1.2 Å, V₂Sn at 2.5 Å, which ranks 0.49 J/m² behind: contact potential +0.11 eV and work of separation 2.60 J/m², with a bare work function of 4.44 eV for V₃Sn and Ge–V nearest across (its joined cell's furthest atom, of Ge, moved 0.48 Å)"], "bonding": "shortest distance across 2.44 Å (Ni–V, the film's atom first); contacts within 1.17 times their covalent radii and 0.7 Å of both atoms' shortest: Ni–V 20.6 per nm² at 2.44–3.10 Å, Ge–V 19.2 per nm² at 2.46–2.91 Å, Ni–Sn 1.4 per nm² at 2.65 Å, Ge–Sn 4.1 per nm² at 2.84–2.97 Å", "structure": {"cell_A": [[4.928, 4.928, 0.0], [-9.855, 4.928, 0.0], [0.0, 0.0, 35.84]], "symbols": "V V Sn V V V Sn V V V Sn V V V Sn V V V Sn V V V Sn V V V Sn V V V Sn V V V Sn V V V Sn V V V Sn V V V Sn V V V Sn V V V Sn V V V Sn V Ge Ni Ni Ge Ge Ni Ni Ge Ge Ni Ni Ge Ge Ni Ni Ge Ge Ni Ni Ge Ge Ni Ni Ge Ge Ni Ni Ge Ge Ni Ni Ge Ge Ni Ni Ge Ge Ni Ni Ge Ge Ni Ni Ge Ge Ni Ni Ge Ge Ni Ni Ge Ge Ni Ni Ge Ge Ni Ni Ge Ge Ni Ni Ge", "substrate_atoms": 60, "positions_from_the_learned_potential_A": [[-3.98, 4.91, 6.9], [-0.96, 4.91, 6.9], [-2.47, 7.37, 6.69], [-4.93, 7.38, 8.02], [-2.47, 6.18, 9.26], [-2.47, 8.58, 9.25], [-4.93, 4.91, 9.39], [-4.93, 7.38, 10.5], [-3.7, 4.93, 11.76], [-1.23, 4.93, 11.76], [-2.46, 7.39, 11.76], [-4.93, 7.4, 13.0], [-2.49, 6.14, 14.15], [-7.4, 3.7, 14.18], [-4.96, 4.94, 14.23], [-4.94, 7.41, 15.54], [-3.71, 4.89, 16.63], [-1.35, 4.98, 16.29], [-2.47, 7.43, 16.62], [-5.0, 7.54, 17.97], [-8.91, 4.91, 6.9], [-5.88, 4.91, 6.9], [-7.4, 7.37, 6.69], [-0.0, 2.45, 8.02], [-7.4, 6.18, 9.26], [2.46, 3.66, 9.25], [-4.93, 9.84, 9.39], [-0.0, 2.45, 10.5], [-8.62, 4.93, 11.76], [-6.16, 4.93, 11.76], [2.46, 2.46, 11.76], [-0.0, 2.41, 13.01], [-7.4, 6.16, 14.22], [2.5, 3.66, 14.26], [-9.83, 4.93, 14.24], [-0.06, 2.47, 15.61], [-8.73, 4.88, 16.83], [-6.01, 4.93, 16.84], [-7.39, 7.3, 16.73], [-1.38, 4.15, 18.32], [0.95, 4.91, 6.9], [3.97, 4.91, 6.9], [-2.47, 2.45, 6.69], [-0.0, 7.38, 8.02], [-2.47, 1.25, 9.26], [-2.47, 3.66, 9.25], [-0.0, 4.91, 9.39], [-0.0, 7.38, 10.5], [1.23, 4.93, 11.76], [3.7, 4.93, 11.76], [-2.46, 2.46, 11.76], [-4.93, 2.47, 12.99], [2.48, 6.12, 14.19], [-2.51, 3.68, 14.18], [0.03, 4.88, 14.1], [-0.02, 7.35, 15.42], [1.17, 4.85, 16.52], [3.76, 4.84, 16.65], [-2.57, 2.4, 16.67], [0.03, 6.56, 17.85], [-6.38, 6.17, 29.15], [-8.65, 5.98, 28.6], [-6.84, 4.17, 28.06], [-4.53, 4.32, 27.54], [-8.0, 5.33, 26.4], [-5.67, 5.46, 25.83], [-3.84, 3.63, 25.21], [-6.18, 3.5, 24.57], [-6.4, 6.19, 23.56], [-8.72, 6.05, 22.88], [-6.88, 4.25, 22.29], [-4.55, 4.35, 21.62], [-8.04, 5.33, 20.55], [-5.66, 5.54, 19.94], [-3.75, 3.54, 19.29], [-6.22, 3.52, 18.96], [-2.68, 2.47, 29.15], [-0.02, 7.21, 28.6], [1.78, 5.4, 28.06], [-0.83, 0.62, 27.54], [0.62, 6.56, 26.4], [-1.97, 1.76, 25.83], [4.79, 4.86, 25.21], [2.45, 4.73, 24.57], [-2.67, 2.45, 23.58], [-0.06, 7.3, 22.9], [1.79, 5.41, 22.33], [-0.81, 0.64, 21.58], [0.78, 6.62, 20.65], [-1.87, 1.85, 19.94], [4.79, 4.82, 19.27], [2.43, 4.77, 18.79], [-3.91, 8.63, 29.15], [-6.18, 8.44, 28.6], [-4.38, 6.64, 28.06], [-2.06, 6.78, 27.54], [-5.54, 7.79, 26.4], [-3.21, 7.92, 25.83], [-1.37, 6.09, 25.21], [-3.71, 5.96, 24.57], [-3.94, 8.65, 23.54], [3.58, 3.6, 22.85], [-4.47, 6.67, 22.32], [-2.15, 6.85, 21.88], [-5.62, 7.83, 20.6], [-3.28, 7.91, 20.13], [-1.34, 6.18, 19.82], [-3.47, 5.82, 18.91], [-0.22, 4.94, 29.15], [-2.49, 4.74, 28.6], [-0.68, 2.94, 28.06], [1.63, 3.09, 27.54], [-1.84, 4.1, 26.4], [0.49, 4.23, 25.83], [2.32, 2.4, 25.21], [-0.02, 2.27, 24.57], [-0.2, 4.94, 23.56], [-2.58, 4.78, 22.95], [-0.67, 2.93, 22.36], [1.6, 3.1, 21.58], [-1.87, 4.09, 20.79], [0.49, 4.34, 19.95], [2.27, 2.36, 19.36], [0.02, 2.02, 18.26]], "relaxed_positions_A": [[-3.98, 4.91, 6.9], [-0.96, 4.91, 6.9], [-2.47, 7.37, 6.69], [-4.93, 7.38, 8.02], [-2.47, 6.18, 9.26], [-2.47, 8.58, 9.25], [-4.93, 4.91, 9.39], [-4.93, 7.38, 10.5], [-3.7, 4.93, 11.76], [-1.23, 4.93, 11.76], [-2.46, 7.39, 11.76], [-4.93, 7.41, 13.0], [-2.49, 6.17, 14.19], [-7.41, 3.71, 14.19], [-4.98, 4.96, 14.26], [-4.95, 7.47, 15.56], [-3.74, 4.9, 16.63], [-1.34, 5.03, 16.35], [-2.47, 7.46, 16.64], [-5.03, 7.47, 18.05], [-8.91, 4.91, 6.9], [-5.88, 4.91, 6.9], [-7.4, 7.37, 6.69], [-0.0, 2.45, 8.02], [-7.4, 6.18, 9.26], [2.46, 3.66, 9.25], [-4.93, 9.84, 9.39], [-0.0, 2.45, 10.5], [-8.62, 4.93, 11.76], [-6.16, 4.93, 11.76], [2.46, 2.46, 11.76], [0.0, 2.43, 13.0], [-7.41, 6.18, 14.24], [2.49, 3.68, 14.27], [-9.84, 4.95, 14.23], [-0.04, 2.47, 15.64], [-8.71, 4.9, 16.8], [-6.02, 4.97, 16.96], [-7.39, 7.33, 16.72], [-1.3, 4.09, 18.36], [0.95, 4.91, 6.9], [3.97, 4.91, 6.9], [-2.47, 2.45, 6.69], [-0.0, 7.38, 8.02], [-2.47, 1.25, 9.26], [-2.47, 3.66, 9.25], [-0.0, 4.91, 9.39], [-0.0, 7.38, 10.5], [1.23, 4.93, 11.76], [3.7, 4.93, 11.76], [-2.46, 2.46, 11.76], [-4.93, 2.48, 13.0], [2.45, 6.14, 14.21], [-2.51, 3.7, 14.17], [0.01, 4.89, 14.11], [-0.01, 7.37, 15.44], [1.19, 4.91, 16.53], [3.74, 4.88, 16.62], [-2.54, 2.44, 16.65], [0.08, 6.61, 17.89], [-6.37, 6.15, 29.2], [-8.64, 5.95, 28.65], [-6.84, 4.15, 28.11], [-4.52, 4.3, 27.58], [-7.99, 5.3, 26.44], [-5.66, 5.44, 25.88], [-3.83, 3.6, 25.26], [-6.17, 3.48, 24.62], [-6.39, 6.15, 23.6], [-8.72, 6.03, 22.92], [-6.88, 4.21, 22.33], [-4.52, 4.33, 21.66], [-8.04, 5.29, 20.58], [-5.63, 5.53, 19.97], [-3.73, 3.56, 19.34], [-6.23, 3.5, 19.04], [-2.67, 2.45, 29.2], [-0.02, 7.18, 28.65], [1.79, 5.38, 28.11], [-0.83, 0.6, 27.58], [0.63, 6.54, 26.44], [-1.97, 1.74, 25.88], [4.79, 4.84, 25.26], [2.45, 4.71, 24.62], [-2.65, 2.42, 23.63], [-0.06, 7.29, 22.96], [1.8, 5.39, 22.37], [-0.81, 0.61, 21.61], [0.77, 6.62, 20.7], [-1.9, 1.8, 19.97], [4.8, 4.78, 19.27], [2.46, 4.69, 18.79], [-3.91, 8.61, 29.2], [-6.18, 8.42, 28.65], [-4.37, 6.61, 28.11], [-2.06, 6.76, 27.58], [-5.53, 7.77, 26.44], [-3.2, 7.9, 25.88], [-1.36, 6.07, 25.26], [-3.71, 5.94, 24.62], [-3.92, 8.62, 23.59], [3.58, 3.57, 22.89], [-4.45, 6.65, 22.37], [-2.11, 6.79, 21.92], [-5.6, 7.81, 20.65], [-3.28, 7.85, 20.18], [-1.33, 6.13, 19.83], [-3.44, 5.81, 18.91], [-0.21, 4.91, 29.2], [-2.48, 4.72, 28.65], [-0.68, 2.92, 28.11], [1.64, 3.06, 27.58], [-1.83, 4.07, 26.44], [0.5, 4.2, 25.88], [2.33, 2.37, 25.26], [-0.01, 2.25, 24.62], [-0.18, 4.91, 23.61], [-2.56, 4.75, 23.02], [-0.66, 2.9, 22.41], [1.61, 3.06, 21.61], [-1.85, 4.06, 20.83], [0.53, 4.35, 19.98], [2.33, 2.28, 19.36], [0.06, 1.98, 18.31]], "largest_force_eV_per_A": 0.064}, "notes_on_the_results": {"warnings": ["The joined cell has rearranged, moving an atom of V in V₃Sn by 2.1 Å, and another search could end elsewhere."]}, "run_times": ["structure search with the learned potential PET-MAD and D3 (124 atoms): 249 s on 16 vCPUs (Intel Xeon).", "r²SCAN+rVV10 relaxation of a slab in our DFT code, 6 runs (60 to 124 atoms): 115 to 542 s each on 16 vCPUs (AMD EPYC, Intel Xeon).", "r²SCAN+rVV10 single point of a slab in our DFT code, 2 runs (124 atoms): 157 to 227 s each on 60 vCPUs (AMD EPYC).", "r²SCAN+rVV10 single point of a slab in our DFT code, 3 runs (60 to 64 atoms): 108 to 242 s each on 16 vCPUs (Intel Xeon)."]}